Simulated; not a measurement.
{"title": "Ligand swap with a co-reactant, on α-cristobalite SiO₂(101) with 4.9 single silanols per nm²: first InCl₃ monomer binds at O–H and loses Cl as HCl; and in this step Se(SiMe₃)₂ binds to the grafted group, whose Cl leaves with one SiMe₃", "sort": "ligand swap with a co-reactant", "process": "Steps of this sort occur in a co-reactant's half-cycle of atomic layer deposition. These molecules and this surface are one of many combinations that were calculated for comparison, and need not be a working process.", "equation": "O–InCl₂* + Se(SiMe₃)₂ → O–InCl(Se(SiMe₃))* + SiMe₃Cl", "notation": "A star marks what is bound to the surface. The atoms before a grafted atom count the surface's hydrogens that its ligands have taken, and it may be bonded to more. SiMe₃ is trimethylsilyl.", "surface": "α-cristobalite SiO₂(101) with 4.9 single silanols per nm², carrying the product of O–H* + InCl₃ → O–InCl₂* + HCl. Its In atom is bonded to one O and one OH of the face's own", "molecules": ["InCl₃, indium trichloride", "Se(SiMe₃)₂, bis(trimethylsilyl)selenium"], "series": [{"series": "on α-cristobalite SiO₂(101) with 4.9 single silanols per nm²: first MCl₃ binds at O–H and loses Cl as HCl; and in this step Se(SiMe₃)₂ binds to the grafted group, whose Cl leaves with one SiMe₃", "what_changes": "the central atom M", "here": "In"}, {"series": "on α-cristobalite SiO₂(101) with 4.9 single silanols per nm²: first InCl₃ monomer binds at O–H and loses Cl as HCl; and in this step a molecule binds to the grafted group, whose Cl leaves with one SiMe₃", "what_changes": "the molecule", "here": "Se(SiMe₃)₂"}], "method": {"slab": "The slab was cut from the bulk crystal, with two sheets of tetrahedra. Its lowest layers are held at the bulk's places, and their cut bonds are capped with H. Its top was annealed with the learned potential PET-MAD-S 1.6, and r²SCAN+rVV10 then chose among several forms. The cell has r²SCAN+rVV10's own lattice constants. For this record DFT relaxed all but the 40 held atoms of the slab's 114 (InSi₃₂H₁₅O₆₄Cl₂), in a periodic cell of 12.86 by 12.86 Å at 99° (1.63 nm²) that is 27.5 Å high. Any DFT that went into making the slab beforehand, as for its lattice constants, was done in our DFT code, another plane-wave PAW code.", "dft": "Plane-wave PAW DFT in VASP 6.6.1, with a cutoff of 500 eV, the Γ point alone, Gaussian smearing of 0.01 eV and a dipole correction. Each gas is one molecule in a box, at the same cutoff. The PAW datasets are VASP's C_GW_new, Cl_h, H_GW, In_d, O_GW_new, Se_GW and Si, whose projectors are applied in real space on slabs. Structures were converged on r²SCAN+rVV10's own forces, to 0.03 eV/Å unless a doubt says otherwise, by our optimiser, in which a learned potential only chooses the next point. Each energy is then a single point from a fresh start, with its total moment held at a whole number. Where a closed shell on a slab had orbitals that polarise easily, or a narrow gap, a start with opposed moments was tried too, and a triplet if that won, if the gap was narrow or, in r²SCAN+rVV10, if one atom had filled and empty levels close together. A molecule with a small gap was tried at other total moments. Other methods began from r²SCAN+rVV10's moments, and on a slab kept an open shell's total. The lowest state is given, and that search can miss a lower one. The values in HSE06-D3(BJ), rev-vdW-DF2 and RPBE are such single points on r²SCAN+rVV10's structures, and not those methods' own minima or saddles. RPBE has no dispersion term, so can put a state that dispersion binds, as it does a large adsorbed molecule, far too high. Short launches in RPBE start each run, seed its spins, and print the charges of r²SCAN+rVV10's orbitals, which they then hold still. Their energies and forces, of which VASP can warn, aren't used.", "search": "Paths were searched with the potential PET-MAD (PET-MAD-S 1.6, learned from r²SCAN without spin), with D3(BJ) added. From 2 choices of reacting atoms it relaxed 224 poses with the bonds half made, tried to climb from 39 of them to saddles, and drove the bonds from 20 other starts, and found 32 paths, repeats included. A second learned potential made 190 further searches for saddles and relaxed 200 poses of the adsorbed gas. The path that is given began as the second potential's proposal. 10 of the lowest paths were then tried in DFT. The record gives one that runs downhill from the gas if there is one, and otherwise the lowest, preferring those without side reactions. Each saddle has a negative curvature in DFT, and was followed down on both sides. A lower path, or another reaction altogether, may exist. Any barrier between the gas and the path's start wasn't searched for in DFT.", "clusters": "A value “on a cluster” is the slab's in HSE06-D3(BJ), plus the named method's less HSE06-D3(BJ)'s on C6H23Cl2InO2SeSi3, which is cut from each structure around the reacting atoms, with H on its 4 cut bonds. A gas is its own cluster. Those runs are PySCF's, all-electron and scalar-relativistic (X2C), with density fitting and no counterpoise correction. The functionals are in x2c-TZVPPall with added diffuse functions, and the VV10 and rVV10 terms are evaluated on densities that were converged without them. Whatever the cluster leaves out, such as most of a molecule's binding by dispersion, stays the hybrid's. As a test of the cut, the change from r²SCAN+rVV10 to HSE06-D3(BJ) in the barrier differs by 0.05 eV between cluster and slab, or 4% of that value. In six other cases, ωB97M-V's values on a cluster lay a mean 0.07 eV (6%) from its values on the whole slab in our DFT code, mostly binding more, and 0.19 eV (25%) for one adsorption.", "zero_point_terms": "They are harmonic, from the vibrations of 11 atoms at and around the reacting bonds, with all the others held. Each is for r²SCAN+rVV10's own states, and needn't suit a method whose value is between others. None is given for a value whose free molecule isn't wholly among those atoms. DFT's are from central differences of 0.03 Å, which soften the turning of an X–H, so that a free H₂'s or HF's reads up to about 200i cm⁻¹. "}, "known_errors": ["This sort of step hasn't been checked against measurements. Where 17 of our saddles' energies from the gas were set against experiments, mostly for small molecules on silicon and metals, r²SCAN+rVV10 was off by 0.38 eV on average (70% of their mean size), and too low in 16. On the same structures the error was 0.30 eV (55%) in rev-vdW-DF2, 0.28 eV (51%) in RPBE. These checks, and any counts of repeated searches, are from calculations in our DFT code, another code. On our DFT code's structures for 81 cases, VASP's barriers and energies differed from that code's by a mean 0.016 eV in r²SCAN+rVV10 (1.4% of their mean size), by 0.009 eV or less in HSE06-D3(BJ) and RPBE (under 1%), and by 0.031 eV in rev-vdW-DF2 (3%). In the 38 quickest of 64 cases that were repeated whole, r²SCAN+rVV10's values differed by a median 0.013 eV (1%). But three of those searches ended with another path or site, and had values up to fourfold, or 1.5 eV, apart.", "In 97 random steps of this kind, searched with one potential, a second search with twice the tries found a path more than 0.1 eV lower, or one with no barrier, in 16, where barriers averaged 0.9 eV. Three slower ones hadn't ended, and neither search can find a mechanism that wasn't among its routes.", "In our DFT code, a finer k-mesh moved barriers and reaction energies by under 0.01 eV on average (under 1%), and by 0.17 eV at most.", "Energies are electronic ones, extrapolated to no smearing, with no zero-point, thermal or entropy terms and no spin–orbit coupling. They hold for this slab and coverage, and the slab's size wasn't varied for this case."], "reacting_bonds": {"site_and_mechanism": "through a ring of four atoms", "bonds_to_form": ["In112–Se115", "Si117–Cl113"], "bonds_to_break": ["Se115–Si117"], "bonds_free_to_break_or_stay": ["In112–Cl113"]}, "outcome": "One saddle was found on the path.", "values": [{"quantity": "barrier", "definition": "The energy of the saddle less that of the adsorbed complex. The path itself starts 0.38 eV above the latter, and no barrier between those two was calculated.", "eV": {"r²SCAN+rVV10": 1.23, "HSE06-D3(BJ)": 1.22, "rev-vdW-DF2": 1.08, "RPBE": 0.95, "ωB97M-V on a cluster": 1.21}, "agreement": "The slab's 3 methods with dispersion span 0.15 eV, or 12% of r²SCAN+rVV10's value.", "zero_point_term_to_add_eV": {"r²SCAN+rVV10": -0.01}}, {"quantity": "saddle's energy from the gas", "definition": "The energy of the saddle less that of the reactants apart. It's negative where the saddle lies below the gas's level.", "eV": {"r²SCAN+rVV10": -0.14, "HSE06-D3(BJ)": -0.23, "rev-vdW-DF2": -0.22, "RPBE": 1.01, "ωB97M-V on a cluster": -0.19}, "agreement": "The slab's 3 methods with dispersion agree on the sign, and span 0.09 eV, or 64% of r²SCAN+rVV10's value. RPBE, without dispersion, has the opposite sign to r²SCAN+rVV10."}, {"quantity": "reverse barrier", "definition": "The energy of the saddle less that of the path's end.", "eV": {"r²SCAN+rVV10": 1.28, "HSE06-D3(BJ)": 1.3, "rev-vdW-DF2": 1.18, "RPBE": 1.28, "ωB97M-V on a cluster": 1.35}, "agreement": "The slab's 3 methods with dispersion span 0.12 eV, or 9% of r²SCAN+rVV10's value.", "zero_point_term_to_add_eV": {"r²SCAN+rVV10": -0.02}}, {"quantity": "largest rise", "definition": "Each method's own largest rise from one state to a later one, between the reactants and the products, among the states that it calculated. In r²SCAN+rVV10 it's from the adsorbed complex to the saddle.", "eV": {"r²SCAN+rVV10": 1.23, "HSE06-D3(BJ)": 1.22, "rev-vdW-DF2": 1.08, "RPBE": 1.01, "ωB97M-V on a cluster": 1.21}, "agreement": "The slab's 3 methods with dispersion span 0.15 eV, or 12% of r²SCAN+rVV10's value.", "zero_point_term_to_add_eV": {"r²SCAN+rVV10": -0.01}}, {"quantity": "adsorption energy", "definition": "The energy of the adsorbed complex less that of the reactants apart. It's negative where the gas binds, before it reacts. Only places near the reacting sites were searched.", "eV": {"r²SCAN+rVV10": -1.36, "HSE06-D3(BJ)": -1.46, "rev-vdW-DF2": -1.3, "RPBE": 0.05, "ωB97M-V on a cluster": -1.4}, "agreement": "The slab's 3 methods with dispersion agree on the sign, and span 0.16 eV, or 12% of r²SCAN+rVV10's value. RPBE, without dispersion, has the opposite sign to r²SCAN+rVV10."}, {"quantity": "reaction energy", "definition": "The energy of the products apart less that of the reactants apart. It's negative where the step releases energy. The surface after was relaxed from this path's end, and may not be in its lowest form.", "eV": {"r²SCAN+rVV10": -0.71, "HSE06-D3(BJ)": -0.76, "rev-vdW-DF2": -0.74, "RPBE": -0.53, "ωB97M-V on a cluster": -0.76}, "agreement": "The slab's 3 methods with dispersion agree on the sign, and span 0.05 eV, or 7% of r²SCAN+rVV10's value. RPBE, without dispersion, has the same sign as r²SCAN+rVV10."}, {"quantity": "reaction energy to the lowest product found", "definition": "The same equation's energy, to the lowest product of a separate search over sites and conformers, which a learned potential proposed and DFT relaxed. No path to that product was calculated. This case's series take this value. Its route or site, before it relaxed: through a ring of four atoms. In it In112 is bonded to O98, O105, Cl114 and Se115; Se115 is bonded to Si130 and In112. It's the lower of the two in r²SCAN+rVV10, but in RPBE the product of the plain reaction energy lies lower.", "eV": {"r²SCAN+rVV10": -0.77, "HSE06-D3(BJ)": -0.82, "rev-vdW-DF2": -0.78, "RPBE": -0.31}, "agreement": "The slab's 3 methods with dispersion agree on the sign, and span 0.05 eV, or 6% of r²SCAN+rVV10's value. RPBE, without dispersion, has the same sign as r²SCAN+rVV10."}, {"quantity": "reaction energy before anything leaves", "definition": "The energy of the path's end less that of the reactants apart.", "eV": {"r²SCAN+rVV10": -1.42, "HSE06-D3(BJ)": -1.53, "rev-vdW-DF2": -1.39, "RPBE": -0.28, "ωB97M-V on a cluster": -1.54}, "agreement": "The slab's 3 methods with dispersion agree on the sign, and span 0.14 eV, or 10% of r²SCAN+rVV10's value. RPBE, without dispersion, has the same sign as r²SCAN+rVV10."}, {"quantity": "desorption energy of what leaves", "definition": "The energy of the products apart less that of the path's end. It includes the surface's relaxation afterwards, and no barrier to it was searched for.", "eV": {"r²SCAN+rVV10": 0.7, "HSE06-D3(BJ)": 0.77, "rev-vdW-DF2": 0.66, "RPBE": -0.26, "ωB97M-V on a cluster": 0.78}, "agreement": "The slab's 3 methods with dispersion agree on the sign, and span 0.11 eV, or 16% of r²SCAN+rVV10's value. RPBE, without dispersion, has the opposite sign to r²SCAN+rVV10."}], "rate_constants": {"about": "log₁₀ of rates in s⁻¹ over one saddle at one site, by harmonic transition-state theory. Each takes its method's energies, and r²SCAN+rVV10's quantum vibrations of the atoms that the zero-point terms cover, with those under 50 cm⁻¹ raised to that. The spread is that of the methods with dispersion. It isn't the whole error, since tunnelling, other paths, anharmonic motion and the other atoms' entropy are left out. None is given where a barrier is too low for the theory, or from a molecule that the method binds by under 3kT. They haven't been checked against measurements, and aren't rates of growth or etching.", "tables": [{"of": "From the adsorbed complex over the saddle. The molecule can desorb instead, so this doesn't rank gases by how readily they react.", "rates": [{"celsius": 100, "log10_per_second": {"r²SCAN+rVV10": -4.1, "HSE06-D3(BJ)": -4.1, "rev-vdW-DF2": -2.1, "RPBE": null, "ωB97M-V on a cluster": -3.9}, "spread_in_decades": 2.0}, {"celsius": 200, "log10_per_second": {"r²SCAN+rVV10": -0.6, "HSE06-D3(BJ)": -0.6, "rev-vdW-DF2": 0.9, "RPBE": null, "ωB97M-V on a cluster": -0.4}, "spread_in_decades": 1.5}, {"celsius": 300, "log10_per_second": {"r²SCAN+rVV10": 1.7, "HSE06-D3(BJ)": 1.7, "rev-vdW-DF2": 2.9, "RPBE": null, "ωB97M-V on a cluster": 1.8}, "spread_in_decades": 1.2}, {"celsius": 400, "log10_per_second": {"r²SCAN+rVV10": 3.3, "HSE06-D3(BJ)": 3.3, "rev-vdW-DF2": 4.3, "RPBE": null, "ωB97M-V on a cluster": 3.4}, "spread_in_decades": 1.0}]}, {"of": "Backwards from the path's end over the saddle. The molecule can desorb instead, so this doesn't rank gases by how readily they react.", "rates": [{"celsius": 100, "log10_per_second": {"r²SCAN+rVV10": -4.7, "HSE06-D3(BJ)": -5.0, "rev-vdW-DF2": -3.3, "RPBE": null, "ωB97M-V on a cluster": -5.7}, "spread_in_decades": 2.4}, {"celsius": 200, "log10_per_second": {"r²SCAN+rVV10": -1.1, "HSE06-D3(BJ)": -1.3, "rev-vdW-DF2": 0.0, "RPBE": null, "ωB97M-V on a cluster": -1.9}, "spread_in_decades": 1.9}, {"celsius": 300, "log10_per_second": {"r²SCAN+rVV10": 1.3, "HSE06-D3(BJ)": 1.1, "rev-vdW-DF2": 2.2, "RPBE": null, "ωB97M-V on a cluster": 0.6}, "spread_in_decades": 1.6}, {"celsius": 400, "log10_per_second": {"r²SCAN+rVV10": 2.9, "HSE06-D3(BJ)": 2.8, "rev-vdW-DF2": 3.7, "RPBE": null, "ωB97M-V on a cluster": 2.4}, "spread_in_decades": 1.3}]}]}, "notes": ["HSE06-D3(BJ)'s exact exchange is on VASP's coarser grid (PRECFOCK = Fast). "], "states": {"about": "All of these are r²SCAN+rVV10's, unless a key names another method. An atom's number is its place in the cell, and a bonded neighbour is any atom within about 1.3 times the sum of the covalent radii, which at a saddle can be a mere contact. Energies count from the surface before the step, with any arriving gas far away. An imaginary wavenumber is from DFT's curvature along a direction that the optimiser's model gave, so its size is roughly a lower limit. A slab's gap and edges are those of the whole thin slab at its k-points, surface states and underside included, so they aren't the material's own. Where a molecule has no bound empty level, its LUMO is a state of its box. The dipole is the whole cell's, and is positive where its positive end is on top. Bader's charges are from VASP's smooth valence density, in basins that critic2 found, and in tests lay up to 0.23 e from those of our DFT code (about 6% of Si's, and 10% of H's). ", "in_order": [{"state": "the surface before the step", "is": "a minimum", "lengths_Å": {"In112–Cl113": 2.34}, "bonded_neighbours_Å": {"In112": "O98 1.99, O105 2.24, Cl114 2.33, Cl113 2.34", "Cl113": "In112 2.34"}, "bader_charges_e": {"In112": 1.79, "Cl113": -0.58}, "gap_eV": {"r²SCAN+rVV10": 5.18, "HSE06-D3(BJ)": 6.32}, "band_edges_from_the_vacuum_eV": {"r²SCAN+rVV10": {"highest_filled": -8.28, "lowest_empty": -3.1}, "HSE06-D3(BJ)": {"highest_filled": -9.15, "lowest_empty": -2.83}}, "dipole_e_Å": -0.28}, {"state": "the arriving gas", "is": "a molecule of Si₂C₆H₁₈Se", "lengths_Å": {"Se115–Si117": 2.29}, "bonded_neighbours_Å": {"Se115": "Si130 2.29, Si117 2.29"}, "bader_charges_e": {"Se115": -1.24, "Si117": 2.66}, "homo_lumo_gap_eV": {"r²SCAN+rVV10": 5.25, "HSE06-D3(BJ)": 5.39}}, {"state": "the adsorbed complex", "is": "a minimum off the path, the lowest that was found with the gas whole, which may lie at another site", "energy_eV": -1.36, "lengths_Å": {"Se115–Si117": 2.35, "Se115–In112": 2.73, "Se115–Cl113": 3.6}, "bonded_neighbours_Å": {"In112": "O98 2.01, O105 2.46, Cl114 2.38, Cl113 2.42, Se115 2.73", "Cl113": "In112 2.42", "Se115": "Si117 2.35, Si130 2.37, In112 2.73"}, "bader_charges_e": {"In112": 1.72, "Cl113": -0.62, "Se115": -1.1, "Si117": 2.65, "sum over the atoms from the gas": 0.28}, "gap_eV": {"r²SCAN+rVV10": 4.5, "HSE06-D3(BJ)": 5.23}, "dipole_e_Å": 0.4}, {"state": "the path's start", "is": "a minimum", "energy_eV": -0.98, "lengths_Å": {"In112–Se115": 2.65, "Si117–Cl113": 4.03, "Se115–Si117": 2.38, "In112–Cl113": 2.37}, "other_bonds_since_the_reactants": "O105–In112 parted"}, {"state": "the saddle", "is": "a saddle", "energy_eV": -0.14, "lengths_Å": {"In112–Se115": 2.57, "Si117–Cl113": 2.55, "Se115–Si117": 2.87, "In112–Cl113": 2.57}, "angles_deg": {"Si117–Se115–In112": 91, "Cl113–In112–Se115": 81, "Se115–Si117–Cl113": 76, "In112–Cl113–Si117": 99}, "bonded_neighbours_Å": {"In112": "O98 2.01, O105 2.49, Cl114 2.37, Cl113 2.57, Se115 2.57", "Cl113": "Si117 2.55, In112 2.57", "Se115": "Si130 2.33, Si117 2.87, In112 2.57"}, "bader_charges_e": {"In112": 1.67, "Cl113": -0.66, "Se115": -0.96, "Si117": 2.58}, "gap_eV": {"r²SCAN+rVV10": 4.2, "HSE06-D3(BJ)": 4.92}, "dipole_e_Å": 0.59}, {"state": "the path's end", "is": "a minimum", "energy_eV": -1.42, "lengths_Å": {"In112–Se115": 2.52, "Si117–Cl113": 2.13, "Se115–Si117": 4.3, "In112–Cl113": 2.88}, "bonded_neighbours_Å": {"In112": "O98 2.01, O105 2.40, Cl114 2.37, Cl113 2.88, Se115 2.52", "Cl113": "Si117 2.13, In112 2.88", "Se115": "Si130 2.32, In112 2.52"}, "bader_charges_e": {"In112": 1.61, "Cl113": -0.76, "Se115": -0.95, "Si117": 2.77}, "gap_eV": {"r²SCAN+rVV10": 4.11, "HSE06-D3(BJ)": 4.85}, "dipole_e_Å": 0.43}, {"state": "the surface after the step", "is": "a minimum", "lengths_Å": {"In112–Se115": 2.5}, "bonded_neighbours_Å": {"In112": "O98 2.01, O105 2.29, Cl114 2.36, Se115 2.50", "Se115": "Si130 2.33, In112 2.50"}, "bader_charges_e": {"In112": 1.58, "Se115": -0.93}, "gap_eV": {"r²SCAN+rVV10": 4.11, "HSE06-D3(BJ)": 4.85}, "band_edges_from_the_vacuum_eV": {"r²SCAN+rVV10": {"highest_filled": -6.47, "lowest_empty": -2.36}, "HSE06-D3(BJ)": {"highest_filled": -6.94, "lowest_empty": -2.09}}, "dipole_e_Å": 0.26}, {"state": "the leaving gas", "is": "a molecule of SiC₃H₉Cl", "lengths_Å": {"Si117–Cl113": 2.08}, "bonded_neighbours_Å": {"Cl113": "Si117 2.08"}, "bader_charges_e": {"Cl113": -0.79, "Si117": 2.81}, "homo_lumo_gap_eV": {"r²SCAN+rVV10": 7.07, "HSE06-D3(BJ)": 7.36}}]}, "structures": {"about": "Positions in Å of the reacting groups and the atoms that hold them, with the vacuum along +z. The slab is periodic in its plane, so two bonded atoms may be printed a cell apart. The minima and saddles are r²SCAN+rVV10's."}, "run_times": ["search for the lowest product with the learned potential PET-MAD and D3(BJ), 2 runs (116 to 141 atoms): 577 to 725 s each on 16 vCPUs (AMD EPYC, Intel Xeon).", "first guesses at the step's saddles with the learned potential PET-MAD and D3(BJ), 2 runs (116 to 141 atoms): 306 to 517 s each on 16 vCPUs (AMD EPYC, Intel Xeon).", "relaxations with a learned potential, and not DFT, 3 runs (114 to 141 atoms): 41 to 53 s each on one shared H100.", "checks of the proposed structures with the learned potential PET-MAD and D3(BJ), 3 runs (116 to 141 atoms): 61 to 547 s each on 8 vCPUs (AMD EPYC).", "search for the step's paths with the learned potential PET-MAD and D3(BJ) (141 atoms): 6,150 s on 16 vCPUs (AMD EPYC).", "searches for saddles and their ends with a learned potential, and not DFT, 3 runs (141 atoms): 33 to 129 s each on one shared H100.", "single points of a molecule or a capped cluster in HSE06-D3(BJ), ωB97M-V, r²SCAN+rVV10, in a triple-zeta basis, in PySCF, 3 runs (11 to 27 atoms): 52 to 262 s each on 8 vCPUs (AMD EPYC, Intel Xeon).", "single points of a molecule or a capped cluster in HSE06-D3(BJ), ωB97M-V, r²SCAN+rVV10, in a triple-zeta basis, in PySCF, 4 runs (24 to 38 atoms): 183 to 608 s each on 16 vCPUs (AMD EPYC, Intel Xeon)."]}